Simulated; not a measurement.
{"formula": "PdTiTe2", "space_group": "P2_1/c", "property": "electric field gradients and quadrupole couplings", "method": {"name": "r²SCAN+rVV10", "program": "our DFT code", "known_error": "In our tests on 74 crystals, 83 quadrupole couplings of various elements lay typically 10% from the measured ones, and within 25% four times in five, though small ones can be far off."}, "notes": ["The gradients are for atoms at rest. Vzz is the tensor's principal value of largest size. A coupling is the size of eQVzz/h, for the isotope's tabulated quadrupole moment Q (Stone, IAEA, INDC(NDS)-0833, 2021). A site's number counts its element's sites in the structure's order.", "Spin–orbit coupling is left out, which can move the gradients at and beside Te. In our tests it moved some heavy elements' by next to nothing, and Bi's in Bi₂Se₃ by over half.", "The gradient at Pd is what is left of large parts that cancel. In our repeats of gradients over 0.3 × 10²¹ V/m² that passed our other checks, our DFT code's and VASP's sizes differed by over a quarter at 3 of 36 sites of Pd and 12 of 55 of Pt."], "caution": "Some of these results are doubtful; see the notes after them.", "values": {"sites": {"Pd": {"Vzz_1e21_V_per_m2": 7.29, "asymmetry": 0.16, "isotope": "105Pd", "quadrupole_coupling_size_MHz": 116, "highest_NQR_line_MHz": 34.7}, "Ti": {"Vzz_1e21_V_per_m2": 3.38, "asymmetry": 0.89, "Vzz_axis": "at 76° to its shortest bond (to Pd)", "isotope": "49Ti", "quadrupole_coupling_size_MHz": 20.2, "highest_NQR_line_MHz": 3.95}, "Te1": {"Vzz_1e21_V_per_m2": 23.6, "asymmetry": 0.51}, "Te2": {"Vzz_1e21_V_per_m2": -18.9, "asymmetry": 0.75}}}, "structure": {"cell": {"a": 8.205, "b": 6.527, "c": 8.272, "beta": 116.16}, "sites": [["Pd", "4e", 0.1135, 0.1562, 0.0633], ["Ti", "4e", 0.0322, 0.5316, 0.8146], ["Te", "4e", 0.2218, 0.7277, 0.1591], ["Te", "4e", 0.3182, 0.2343, 0.405]], "relaxed_in": "r²SCAN+rVV10", "starting_structure": "a calculated one from the Open Quantum Materials Database"}, "ground_state": {"method": "r²SCAN+rVV10", "program": "our DFT code", "energy_above_hull_meV_per_atom": 32, "magnetic_order": "none"}, "notes_on_the_results": {"notes": ["At Pd, Te1 and Te2, a coarser mesh of k-points may change the gradient by up to a quarter, or by 0.04 × 10²¹ V/m² where it is small.", "Where the asymmetry is near 1, Vzz's sign and axis say little.", "The remaining notes are on the crystal's structure and ground state.", "The ground state's bands, in r²SCAN+rVV10, touch or overlap only slightly, and that functional can close a real gap.", "Spin–orbit coupling takes the ground state's density of states at the Fermi level from 0.10 to 0.13 per eV per atom."]}, "run_times": {"this_property": ["Our DFT code, r²SCAN+rVV10 single point with electric field gradients, 2 runs (16 atoms): 23 s (240 k-points) and 36 s (504 k-points) on 16 vCPUs (AMD EPYC)."]}}